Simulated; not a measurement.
{"fragment": "CCCH2CH(O)CC", "formula": "C6H3O", "face": "W(110)", "about": "Part of a network of reactions for the thermal atomic layer deposition of W on itself. The slab was cut from the crystal at rev-vdW-DF2's lattice (a = 3.172 Å), and is 6.7 Å thick, with its lowest 50% of atoms held. In rev-vdW-DF2's tests of this slab with Cl, CO and an adatom, a finer k-mesh than the energies' moved an energy of adsorption by up to 0.04 eV (2.1%), a wider cell (where the site was the same) by 0.010 eV (0.5%), and more held layers by 0.02 eV (0.8%), where the percentages are of those energies' mean size.", "method": "Plane-wave PAW DFT. rev-vdW-DF2 made the structures and vibrations, from starts that learned potentials proposed, and r²SCAN+rVV10, optB88-vdW and RPBE are single points on those structures. optB88-vdW is close kin to rev-vdW-DF2, so their agreement shows little, and RPBE has no dispersion, so it binds large fragments too weakly. A star marks what is adsorbed. Each fragment is alone in its cell on a clean face, where a film that grows is crowded and rough. Energies are electronic, with no zero-point energy unless they say so. The slab is W64, with its lowest 32 atoms held, in a cell of 1.14 nm² by 22.5 Å, with a dipole correction. Its k-mesh is 3×3 for structures and 3×3 for energies, which are extrapolated from a Gaussian smearing of 0.2 eV. Each energy had a search for lower electronic states. rev-vdW-DF2's also tested for a magnet, and the other methods have spin only where it found one. Free molecules and solids were relaxed in rev-vdW-DF2 too, in cells and meshes of their own, and each method has one cutoff for them and the slab. Atoms count as bonded within 1.22 times the sum of their covalent radii plus 0.1 Å, and hollows of different stacking aren't told apart. Wavenumbers are with the slab held still, so by the reduced mass the stretch of a bond to one of its atoms is too low, by up to about half where that atom is much the lighter.", "search": "The learned potential PET-MAD relaxed 112 starts, which were made by docking it at random sites. It then tried 96 changes to the lowest. Another learned potential relaxed 144 more starts. DFT relaxed 4 of the proposed structures.", "known_errors": ["Against 9 binding energies of H, O and small molecules on Ru, Rh and Ir, derived from measurements, the mean absolute error was 0.33 eV (29% of the mean size) in rev-vdW-DF2, 0.49 (43%) in r²SCAN+rVV10, 0.33 (29%) in optB88-vdW and 0.29 (25%) in RPBE. In rev-vdW-DF2, all of them were too strong. RPBE's error is mostly that of NH₃ and two alkanes, which it binds too weakly or not at all. In rev-vdW-DF2, 7 differences between them of over 0.2 eV (0.61 on average) were 25% off, and 100% had the right sign. So rev-vdW-DF2 missed our pass mark (0.2 eV and 25%, with differences under 50% off and 85% right in sign). Trends between faces are barely tested. No measured case had a halogen, a precursor or a large ligand, or was on Mo or a compound.", "A random 75 early fragments were searched again, about three times as hard and from another seed. In rev-vdW-DF2 that found a state over 0.1 eV lower (3% of a mean formation energy) in 6 of them, by at most 0.8 eV. The larger ones among them had had about 50 to 65 starts on PET-MAD, where later ones have 112."], "first_starts_that_became_something_else_on_PET-MAD": {"CCCH2C(O)CC* + H*": 23, "CCCH2CHO* + C2*": 5, "cyclo[CCCCCH(O)CH2]*": 2, "cyclo[C(C)CH(CH2CC)O]*": 2, "others": 3}, "formation_energy_eV": {"reaction": "6 CH4(g) + H2O(g) → CCCH2CH(O)CC* + 11.5 H2(g)", "rev-vdW-DF2": 3.75, "r²SCAN+rVV10": 4.12, "optB88-vdW": 3.92, "RPBE": 6.16, "range": "2.41 eV, 54% of their mean size (0.37 eV without RPBE)", "signs": "agree"}, "in_rev-vdW-DF2": {"bonded": "C to 3 W (×3); O to 2 W; C to 2 W", "bonds_to_the_slab_Å": {"C1–W(s)": [1.98, 2.2, 2.24], "C2–W(s)": [2.26, 2.29, 2.32], "O8–W(s)": [2.12, 2.19], "C9–W(s)": [2.15, 2.24], "C10–W(s)": [2.03, 2.25, 2.31]}, "own_bonds_Å": {"C1–C2": 1.4, "C2–C3": 1.53, "C3–C6": 1.52, "C6–O8": 1.48, "C6–C9": 1.5, "C9–C10": 1.39}, "bader_charge_e": -3.17, "bader_charges_e": {"C1": -0.88, "C2": -0.55, "C3": 0.06, "C6": 0.45, "O8": -1.05, "C9": -0.54, "C10": -0.79}, "work_function_eV": {"clean": 5.02, "with_it": 4.58}, "d_band_centre_of_the_bonded_atoms_when_clean_eV": 0.0, "largest_move_of_a_slab_atom_Å": 0.22, "wavenumbers_cm-1": "200 232 272 349 368 370 389 411 440 484 495 542 636 643 728 795 863 910 974 978 1124 1204 1223 1262 1307 1382 1410 2945 2959 3000", "poses_and_their_eV_above_it_on_the_structures_mesh": [["C to 3 W (×3); O to 2 W; C to 2 W", 0.0], ["C to 3 W (×4); O to 1 W", 0.02], ["C to 3 W (×4); O to 2 W", 0.03], ["C to 3 W (×4); O to 3 W", 0.26]], "structure_Å": "C1 0.00 0.00 1.35; C2 1.14 -0.78 1.60; C3 1.39 -1.47 2.93; H4 0.58 -1.27 3.64; H5 2.35 -1.16 3.37; C6 1.46 -2.95 2.57; H7 1.46 -3.62 3.45; O8 0.24 -3.26 1.80; C9 2.63 -3.18 1.65; C10 3.88 -2.63 1.43; W(s) -0.34 -1.89 0.19; W(s) -1.28 0.82 0.08; W(s) 1.55 0.84 0.03; W(s) 2.44 -1.69 -0.01; W(s) 0.63 -4.43 0.09; W(s) 3.36 -4.41 0.04; W(s) 5.18 -1.81 0.10"}, "run_times": ["a search for a fragment's poses with the learned potential PET-MAD (74 atoms): 507 s on 16 vCPUs (Intel Xeon).", "relaxations with a learned potential, and not DFT (74 atoms): 24 s on one shared H100.", "rev-vdW-DF2 relaxation of a slab, 5 runs (64 to 74 atoms): 78 to 285 s each on 16 vCPUs (AMD EPYC, Intel Xeon).", "rev-vdW-DF2 single point on a slab, with a search for lower electronic states, 4 runs (64 to 74 atoms): 35 to 337 s each on 16 vCPUs (AMD EPYC, Intel Xeon).", "r²SCAN+rVV10 single point on a slab, with a search for lower electronic states, 2 runs (64 to 74 atoms): 196 to 541 s each on 16 vCPUs (Intel Xeon).", "optB88-vdW single point on a slab, with a search for lower electronic states, 2 runs (64 to 74 atoms): 75 to 124 s each on 16 vCPUs (AMD EPYC).", "RPBE single point on a slab, with a search for lower electronic states, 2 runs (64 to 74 atoms): 36 to 90 s each on 16 vCPUs (AMD EPYC, Intel Xeon).", "rev-vdW-DF2 force constants of an adsorbate by finite differences in the DFT code, 2 runs (74 atoms): 931 to 1,047 s each on 16 vCPUs (AMD EPYC)."]}